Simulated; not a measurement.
{"formula": "Sr2TiO4", "space_group": "I4/mmm", "property": "the optical frequencies, with the atoms that move in each", "method": {"name": "lattice dynamics at Γ, starting from the crystal as relaxed in HSE06", "program": "our DFT code", "run_in": "HSE06", "as_run": ["Our DFT code calculated the vibrations at Γ by perturbation theory in HSE06, for the relaxed crystal."], "in_general": "The harmonic frequencies at the zone centre of the primitive cell are calculated in the ground state's own method and magnetic order, for a metal or an insulator. They leave out the longitudinal shift, anharmonicity and the rest of the zone, so they can't show that a crystal is stable. Against 15 or more crystals' measurements, r²SCAN's and HSE06's highest frequency was typically 2 or 3% off, more if soft. Our DFT code gives the force constants, or VASP the forces on displaced atoms, from which our own scripts take them. The scripts impose the crystal's symmetry and the acoustic sum rule, and find the modes."}, "notes": ["Our DFT code calculated the vibrations at Γ by perturbation theory in HSE06, for the relaxed crystal."], "values": {"lowest_optical_vibration_at_Γ_in_cm⁻¹": 115, "highest_vibration_at_Γ_without_the_longitudinal_shift_in_cm⁻¹": 575}, "structure": {"cell": {"a": 3.881, "c": 12.549}, "sites": [["Sr", "4e", 0, 0, 0.3546], ["Ti", "2a", 0, 0, 0], ["O", "4c", 0, 0.5, 0], ["O", "4e", 0, 0, 0.1572]], "relaxed_in": "HSE06", "starting_structure": "a measured one from the Crystallography Open Database"}, "notes_on_the_results": {"notes": ["Optical vibrations at Γ in cm⁻¹, each with the element that has the largest share of its kinetic energy: 115 (×2, 99% Sr), 127 (×2, 78% O), 186 (×2, 81% Ti), 202 (99% Sr), 210 (40% O), 245 (×2, 99% O), 282 (×2, 99% O), 315 (100% O), 347 (52% Ti), 497 (89% O), 545 (×2, 100% O), 575 (99% O). In a polar crystal these are the transverse frequencies.", "Each element's frequency in cm⁻¹, if one of its atoms moved in every primitive cell, all in step, with the other atoms held, as a root mean square over sites and directions: Sr 135, Ti 227 and O 367. That leaves out the forces between an atom and its own copies, the nearest 3.9 Å away, so an atom that moved alone could be far faster. The root mean square of all the frequencies at Γ, with the three acoustic ones as zero, is 299 cm⁻¹."]}, "run_times": {"this_calculation": ["Our DFT code, HSE06 DFPT Γ-point phonons with their ground state (7 atoms, 147 k-points): 18 min on 16 vCPUs (Intel Xeon)."]}}